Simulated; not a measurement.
{"material": "NiSi₂ on GaAs(110)", "family": "semiconductors under one contact", "design": {"semiconductor": "GaAs", "face": "(110)", "contact": "NiSi2"}, "name": "NiSi₂ on GaAs(110)", "semiconductor": "GaAs", "semiconductor_face": "(110)", "contact": "NiSi2", "contact_structure": "fluorite type", "contact_space_group": "Fm-3m", "spin": "none, so any magnetic order is left out", "terminating_element": null, "segregated_element": null, "method": "Periodic cells of alternating semiconductor and contact, each with two interfaces and its own orientation of the contact, which takes the strain. The learned potential PET-MAD chose each cell's endings and arrangement. Our DFT code then relaxed all but the semiconductor's middle in r²SCAN (PAW, 480 eV). A barrier joins r²SCAN's Fermi level to the bulk's HSE06 band edges through the electrostatic potential in that middle, with spin–orbit coupling in the valence edge. It and the interface energy are means of the cell's two interfaces. The interface energy is against the bulk semiconductor and the strained contact, whose strain energy is the learned potential's, at the chemical potentials given, which are in the middle of any range that is left free, and against the pure element for any added atoms. That with no reservoir has each cell at the potentials that favour it least, of those that the two crystals allow. A relaxation has settled once its forces are under 0.12 eV/Å and the next step promises under 0.03 eV, or once they are under 0.35 eV/Å and two steps have gained under 0.03 eV.", "check_against_measurements": {"summary": "The calculated electron barriers were compared with 84 published values, for cleanly laid metals and a few silicides on 16 semiconductors, and their difference between two semiconductors under one contact was 0.42 eV off (root mean square), or 0.38 eV without two partly finished cases. Diamond, SiC, GaN and ZnO were then set aside, as their barriers had been 0.6 to 1.2 eV off in separate checks of changing the contact, and on the other eleven it was 0.30 eV off, against 0.58 eV for predicting none, with barriers that were 0.16 eV too low on average, and nearly 0.4 eV on ZnS, ZnTe and CdTe. The difference between two contacts on one III–V crystal was worse than predicting none, and so was that between two nitrides or other such compounds on Si or Ge. On Ge, counting a later comparison, six of the seven contacts that were calculated under 0.35 eV measure 0.49 to 0.60. The ordered alloys, InAs, GaSb, AlSb, AlP, BP, BAs, BeTe, CdSe, the polar faces of CdS, compound contacts on any of these but Si and Ge, hole barriers, interface energies and the effect of changing the face are unchecked.", "properties": {"electron barrier": {"bar": "missed, with an error in a change of 0.42 eV, against a bar of 0.40 and 1.50 for predicting no change, once two partly finished cases are counted", "least_change_taken_as_resolved": "0.45 eV"}}, "failed": {"a barrier's change between two contacts on one III–V crystal": "an error in a change of 0.22 eV, against a bar of 0.40 and 0.17 for predicting no change", "a barrier's change between two nitrides or other such compounds on Si or Ge": "an error in a change of 0.36 eV, against a bar of 0.40 and 0.26 for predicting no change"}}, "notes": ["arsenic's chemical potential is against its layers as r²SCAN relaxed them, which lie much further apart than in grey arsenic", "every interface is clean and at 0 K; the search lets the outer 3 to 4 Å of each crystal mix, which for a reactive metal can take up most or all of the contact, as that may be only 11 Å thick", "the search is short and can miss the lowest arrangement, and the barriers have no image lowering or band bending", "the k-mesh is shifted to leave out the zone's centre, so states at a band's very edge aren't sampled; a negative barrier means that the Fermi level lies in the band, and its size is rough", "VASP supplied the band edges' small steps from the k-mesh to the true extrema, and the spin–orbit shift"], "electron_barrier_eV": 0.57, "hole_barrier_eV": 0.66, "hse06_band_gap_eV": 1.23, "interface_energy_J_per_m2": 0.93, "interface_energy_with_no_reservoir_J_per_m2": 1.2, "values_are": "means over the cells", "cells_without_a_result": 0, "barrier_standard_error_eV": 0.07, "barrier_standard_error_is": "from the 0.14 eV by which such a contact's cells usually scatter", "chemical_potentials_against_the_elements_eV": {"Ga": -0.45, "As": -0.45, "Ni": -0.53, "Si": -0.26}, "cells": [{"contact_face": "(100)", "contact_strains_percent": [5.3, -0.7], "area_angstrom2": 91.0, "formula": "As52Ga52Ni37Si60", "electron_barrier_eV": 0.57, "hole_barrier_eV": 0.66, "interface_energy_J_per_m2": 0.96, "rough_electron_barriers_at_the_semiconductors_upper_and_lower_faces_from_the_field_in_its_middle_eV": [0.63, 0.51], "k_mesh": [6, 2, 1], "largest_force_eV_per_angstrom": 0.075, "relaxation_settled": true, "thickest_mixed_layer_angstrom": 0.0, "contact_atoms": 97, "contact_atoms_over_3.6_angstrom_from_the_semiconductors": 60, "structure_from_the_learned_potential": {"lattice_angstrom": [[0.0, 5.671, 0.0], [-16.039, 0.0, 0.0], [3.455, -0.035, 40.249]], "species": ["Ni", "Ni", "Ni", "Ni", "Ni", "Ni", "Si", "Si", "Si", "Si", "Si", "Si", "Si", "Si", "Si", "Si", "Si", "Si", "Ni", "Ni", "Ni", "Ni", "Ni", "Ni", "Ga", "As", "Ga", "Ga", "Ga", "As", "As", "As", "As", "As", "As", "Ga", "As", "Ga", "Ga", "Ga", "Ga", "Ga", "Ga", "Ga", "As", "As", "As", "As", "Ga", "As", "Ga", "As", "Ga", "As", "Ga", "As", "Ga", "As", "Ga", "As", "Ga", "As", "Ga", "As", "Ga", "As", "Ga", "As", "Ga", "As", "Ga", "As", "Ga", "As", "Ga", "As", "Ga", "As", "Ga", "As", "Ga", "As", "Ga", "As", "Ga", "As", "Ga", "As", "Ga", "As", "Ga", "As", "Ga", "As", "Ga", "As", "Ga", "As", "Ga", "As", "Ga", "As", "Ga", "As", "As", "As", "As", "As", "Ga", "Ga", "Ga", "Ga", "Ga", "Ga", "Ga", "As", "As", "Ga", "As", "As", "As", "As", "Ga", "Ga", "Ga", "Ga", "As", "As", "Ni", "Ni", "Ni", "Ni", "Ni", "Ni", "Ni", "Si", "Si", "Si", "Si", "Si", "Si", "Si", "Si", "Si", "Si", "Si", "Si", "Ni", "Ni", "Ni", "Ni", "Ni", "Ni", "Si", "Si", "Si", "Si", "Si", "Si", "Si", "Si", "Si", "Si", "Si", "Si", "Ni", "Ni", "Ni", "Ni", "Ni", "Ni", "Si", "Si", "Si", "Si", "Si", "Si", "Si", "Si", "Si", "Si", "Si", "Si", "Ni", "Ni", "Ni", "Ni", "Ni", "Ni", "Si", "Si", "Si", "Si", "Si", "Si", "Si", "Si", "Si", "Si", "Si", "Si"], "cartesian_positions_angstrom": [[-8.993, 0.617, -16.246], [-3.664, 0.606, -16.244], [-14.352, 0.672, -16.217], [-6.33, 3.405, -16.233], [-0.977, 3.454, -16.164], [-11.664, 3.438, -16.161], [-4.978, 4.845, -14.95], [-13.013, 4.916, -14.897], [-7.633, 4.904, -14.918], [-15.66, 4.909, -14.859], [-5.002, 1.968, -14.862], [-13.061, 2.072, -14.807], [-7.634, 1.932, -14.818], [-2.349, 4.865, -14.798], [-10.321, 4.924, -14.792], [-2.337, 1.996, -14.791], [-10.31, 1.981, -14.781], [-15.668, 2.08, -14.718], [-8.916, 3.468, -13.758], [-0.97, 0.59, -13.687], [-3.738, 3.409, -13.672], [-11.751, 0.611, -13.611], [-6.258, 0.531, -13.598], [-14.308, 3.614, -13.559], [-1.844, 2.619, -12.267], [-0.151, 4.485, -12.247], [-10.496, 2.531, -12.213], [-13.173, 2.021, -12.192], [-5.893, 2.501, -12.188], [-4.754, 4.862, -12.213], [-7.524, 4.538, -12.173], [-12.263, 4.448, -12.112], [-1.984, 1.42, -10.099], [-10.076, 1.339, -10.078], [-14.009, 1.371, -9.999], [-16.02, 5.633, -10.087], [-6.014, 1.562, -9.922], [-7.97, 5.744, -10.019], [-4.061, 5.786, -9.961], [-12.093, 5.552, -9.891], [-1.99, 2.812, -8.046], [-9.996, 2.77, -8.054], [-14.051, 2.837, -8.014], [-6.016, 2.934, -7.936], [-0.004, 4.254, -8.046], [-8.042, 4.276, -8.043], [-3.98, 4.268, -8.04], [-12.008, 4.157, -7.949], [-12.029, 0.0, -6.015], [-14.034, 1.418, -6.015], [-8.019, 0.0, -6.015], [-10.024, 1.418, -6.015], [-4.01, 0.0, -6.015], [-6.015, 1.418, -6.015], [0.0, 0.0, -6.015], [-2.005, 1.418, -6.015], [-10.024, 2.835, -4.01], [-12.029, 4.253, -4.01], [-6.015, 2.835, -4.01], [-8.019, 4.253, -4.01], [-2.005, 2.835, -4.01], [-4.01, 4.253, -4.01], [-14.034, 2.835, -4.01], [0.0, 4.253, -4.01], [-8.019, 0.0, -2.005], [-10.024, 1.418, -2.005], [-4.01, 0.0, -2.005], [-6.015, 1.418, -2.005], [0.0, 0.0, -2.005], [-2.005, 1.418, -2.005], [-12.029, 0.0, -2.005], [-14.034, 1.418, -2.005], [-6.015, 2.835, 0.0], [-8.019, 4.253, 0.0], [-2.005, 2.835, 0.0], [-4.01, 4.253, 0.0], [-14.034, 2.835, 0.0], [0.0, 4.253, 0.0], [-10.024, 2.835, 0.0], [-12.029, 4.253, 0.0], [-4.01, 0.0, 2.005], [-6.015, 1.418, 2.005], [0.0, 0.0, 2.005], [-2.005, 1.418, 2.005], [-12.029, 0.0, 2.005], [-14.034, 1.418, 2.005], [-8.019, 0.0, 2.005], [-10.024, 1.418, 2.005], [-2.005, 2.835, 4.01], [-4.01, 4.253, 4.01], [-14.034, 2.835, 4.01], [0.0, 4.253, 4.01], [-10.024, 2.835, 4.01], [-12.029, 4.253, 4.01], [-6.015, 2.835, 4.01], [-8.019, 4.253, 4.01], [0.0, 0.0, 6.015], [-2.005, 1.418, 6.015], [-12.029, 0.0, 6.015], [-14.034, 1.418, 6.015], [-8.019, 0.0, 6.015], [-10.024, 1.418, 6.015], [-4.01, 0.0, 6.015], [-6.015, 1.418, 6.015], [-0.022, 4.153, 7.95], [-8.025, 4.24, 7.969], [-12.043, 4.274, 8.042], [-3.994, 4.274, 8.077], [-10.06, 2.862, 7.999], [-5.987, 2.864, 8.013], [-14.02, 2.833, 8.014], [-2.04, 2.77, 8.068], [-8.033, 5.831, 9.799], [-15.961, 5.535, 9.903], [-12.029, 5.649, 10.09], [-14.046, 1.358, 9.998], [-10.072, 1.478, 10.019], [-4.02, 5.669, 10.139], [-6.006, 1.488, 10.05], [-1.933, 1.317, 10.089], [-8.136, 4.542, 11.843], [-15.751, 4.418, 12.126], [-10.051, 2.79, 12.109], [-6.211, 2.831, 12.123], [-14.79, 2.02, 12.213], [-1.43, 2.458, 12.225], [-11.843, 4.493, 12.269], [-4.401, 4.521, 12.315], [-13.633, 3.579, 13.603], [-0.138, 0.577, 13.644], [-5.573, 0.544, 13.698], [-10.857, 0.565, 13.69], [-8.206, 0.344, 13.726], [-8.183, 3.296, 13.756], [-2.91, 3.445, 13.796], [-12.262, 2.021, 14.734], [-4.208, 1.928, 14.847], [-1.548, 1.965, 14.829], [-14.868, 2.037, 14.841], [-9.62, 2.002, 14.861], [-12.264, 4.912, 14.866], [-1.53, 4.891, 14.856], [-6.804, 1.978, 14.887], [-4.203, 4.894, 14.93], [-9.618, 4.738, 14.921], [-6.813, 4.73, 14.953], [-14.911, 4.891, 14.942], [-10.971, 3.418, 16.228], [-0.193, 3.407, 16.223], [-13.57, 0.64, 16.252], [-8.222, 0.566, 16.26], [-5.497, 3.391, 16.288], [-2.855, 0.591, 16.288], [-4.19, 1.979, 17.525], [-1.524, 4.823, 17.497], [-9.578, 2.0, 17.485], [-6.881, 4.816, 17.521], [-14.904, 2.028, 17.523], [-12.248, 4.865, 17.519], [-6.885, 1.981, 17.513], [-4.192, 4.832, 17.548], [-12.24, 2.013, 17.51], [-9.58, 4.821, 17.505], [-1.517, 2.016, 17.515], [-14.896, 4.847, 17.508], [-8.237, 3.407, 18.817], [-5.555, 0.572, 18.838], [-13.565, 3.439, 18.847], [-10.891, 0.592, 18.833], [-2.858, 3.411, 18.852], [-0.189, 0.576, 18.829], [-4.214, 4.824, 20.138], [-1.524, 1.988, 20.138], [-9.557, 4.84, 20.138], [-6.895, 1.991, 20.14], [-14.895, 4.847, 20.157], [-12.225, 2.013, 20.15], [-6.896, 4.828, 20.145], [-4.212, 1.991, 20.14], [-12.225, 4.854, 20.149], [-9.559, 2.002, 20.149], [-1.522, 4.831, 20.132], [-14.892, 1.999, 20.143], [-8.222, 0.574, 21.462], [-5.561, 3.41, 21.435], [-13.56, 0.592, 21.461], [-10.89, 3.439, 21.46], [-2.874, 0.565, 21.438], [-0.184, 3.41, 21.446], [-4.214, 1.983, 22.756], [-1.541, 4.805, 22.735], [-9.546, 2.026, 22.772], [-6.886, 4.822, 22.796], [-14.89, 2.01, 22.788], [-12.228, 4.848, 22.781], [-6.89, 2.008, 22.778], [-4.209, 4.807, 22.744], [-12.236, 2.031, 22.797], [-9.554, 4.844, 22.788], [-1.531, 1.982, 22.747], [-14.889, 4.822, 22.792]]}, "structure_relaxed_in_r2scan": {"lattice_angstrom": [[0.0, 5.671, 0.0], [-16.039, 0.0, 0.0], [3.47, -0.027, 40.24]], "species": ["Ni", "Ni", "Ni", "Ni", "Ni", "Ni", "Si", "Si", "Si", "Si", "Si", "Si", "Si", "Si", "Si", "Si", "Si", "Si", "Ni", "Ni", "Ni", "Ni", "Ni", "Ni", "Ga", "As", "Ga", "Ga", "Ga", "As", "As", "As", "As", "As", "As", "Ga", "As", "Ga", "Ga", "Ga", "Ga", "Ga", "Ga", "Ga", "As", "As", "As", "As", "Ga", "As", "Ga", "As", "Ga", "As", "Ga", "As", "Ga", "As", "Ga", "As", "Ga", "As", "Ga", "As", "Ga", "As", "Ga", "As", "Ga", "As", "Ga", "As", "Ga", "As", "Ga", "As", "Ga", "As", "Ga", "As", "Ga", "As", "Ga", "As", "Ga", "As", "Ga", "As", "Ga", "As", "Ga", "As", "Ga", "As", "Ga", "As", "Ga", "As", "Ga", "As", "Ga", "As", "Ga", "As", "As", "As", "As", "As", "Ga", "Ga", "Ga", "Ga", "Ga", "Ga", "Ga", "As", "As", "Ga", "As", "As", "As", "As", "Ga", "Ga", "Ga", "Ga", "As", "As", "Ni", "Ni", "Ni", "Ni", "Ni", "Ni", "Ni", "Si", "Si", "Si", "Si", "Si", "Si", "Si", "Si", "Si", "Si", "Si", "Si", "Ni", "Ni", "Ni", "Ni", "Ni", "Ni", "Si", "Si", "Si", "Si", "Si", "Si", "Si", "Si", "Si", "Si", "Si", "Si", "Ni", "Ni", "Ni", "Ni", "Ni", "Ni", "Si", "Si", "Si", "Si", "Si", "Si", "Si", "Si", "Si", "Si", "Si", "Si", "Ni", "Ni", "Ni", "Ni", "Ni", "Ni", "Si", "Si", "Si", "Si", "Si", "Si", "Si", "Si", "Si", "Si", "Si", "Si"], "cartesian_positions_angstrom": [[-8.997, 0.609, -16.265], [-3.684, 0.592, -16.284], [-14.375, 0.652, -16.237], [-6.336, 3.397, -16.257], [-0.984, 3.441, -16.168], [-11.674, 3.421, -16.16], [-4.977, 4.83, -14.952], [-13.021, 4.918, -14.875], [-7.662, 4.896, -14.908], [-15.68, 4.897, -14.842], [-5.009, 1.952, -14.875], [-13.084, 2.051, -14.798], [-7.638, 1.919, -14.833], [-2.372, 4.869, -14.83], [-10.318, 4.912, -14.792], [-2.348, 1.98, -14.825], [-10.3, 1.967, -14.764], [-15.675, 2.067, -14.717], [-8.91, 3.445, -13.738], [-1.01, 0.59, -13.699], [-3.732, 3.388, -13.693], [-11.749, 0.613, -13.601], [-6.249, 0.503, -13.599], [-14.32, 3.61, -13.554], [-1.781, 2.604, -12.293], [-0.152, 4.521, -12.235], [-10.493, 2.494, -12.202], [-13.145, 2.024, -12.182], [-5.946, 2.514, -12.197], [-4.73, 4.852, -12.215], [-7.527, 4.587, -12.169], [-12.218, 4.432, -12.086], [-1.987, 1.445, -10.086], [-10.058, 1.341, -10.056], [-14.003, 1.376, -9.99], [-16.021, 5.652, -10.079], [-6.02, 1.555, -9.921], [-7.962, 5.74, -10.004], [-4.06, 5.796, -9.956], [-12.071, 5.56, -9.891], [-1.991, 2.819, -8.045], [-9.998, 2.778, -8.052], [-14.046, 2.842, -8.019], [-6.014, 2.933, -7.943], [-0.003, 4.262, -8.042], [-8.04, 4.276, -8.031], [-3.981, 4.275, -8.033], [-12.005, 4.167, -7.942], [-12.029, 0.0, -6.015], [-14.034, 1.418, -6.015], [-8.019, 0.0, -6.015], [-10.024, 1.418, -6.015], [-4.01, 0.0, -6.015], [-6.015, 1.418, -6.015], [0.0, 0.0, -6.015], [-2.005, 1.418, -6.015], [-10.024, 2.835, -4.01], [-12.029, 4.253, -4.01], [-6.015, 2.835, -4.01], [-8.019, 4.253, -4.01], [-2.005, 2.835, -4.01], [-4.01, 4.253, -4.01], [-14.034, 2.835, -4.01], [0.0, 4.253, -4.01], [-8.019, 0.0, -2.005], [-10.024, 1.418, -2.005], [-4.01, 0.0, -2.005], [-6.015, 1.418, -2.005], [0.0, 0.0, -2.005], [-2.005, 1.418, -2.005], [-12.029, 0.0, -2.005], [-14.034, 1.418, -2.005], [-6.015, 2.835, 0.0], [-8.019, 4.253, 0.0], [-2.005, 2.835, 0.0], [-4.01, 4.253, 0.0], [-14.034, 2.835, 0.0], [0.0, 4.253, 0.0], [-10.024, 2.835, 0.0], [-12.029, 4.253, 0.0], [-4.01, 0.0, 2.005], [-6.015, 1.418, 2.005], [0.0, 0.0, 2.005], [-2.005, 1.418, 2.005], [-12.029, 0.0, 2.005], [-14.034, 1.418, 2.005], [-8.019, 0.0, 2.005], [-10.024, 1.418, 2.005], [-2.005, 2.835, 4.01], [-4.01, 4.253, 4.01], [-14.034, 2.835, 4.01], [0.0, 4.253, 4.01], [-10.024, 2.835, 4.01], [-12.029, 4.253, 4.01], [-6.015, 2.835, 4.01], [-8.019, 4.253, 4.01], [0.0, 0.0, 6.015], [-2.005, 1.418, 6.015], [-12.029, 0.0, 6.015], [-14.034, 1.418, 6.015], [-8.019, 0.0, 6.015], [-10.024, 1.418, 6.015], [-4.01, 0.0, 6.015], [-6.015, 1.418, 6.015], [-0.022, 4.163, 7.944], [-8.024, 4.25, 7.977], [-12.043, 4.285, 8.042], [-3.996, 4.282, 8.072], [-10.058, 2.87, 8.002], [-5.988, 2.868, 8.018], [-14.021, 2.842, 8.015], [-2.037, 2.778, 8.064], [-8.027, 5.853, 9.804], [-15.975, 5.546, 9.902], [-12.032, 5.668, 10.089], [-14.05, 1.37, 9.984], [-10.072, 1.492, 10.011], [-4.021, 5.682, 10.134], [-6.001, 1.506, 10.047], [-1.943, 1.329, 10.068], [-8.169, 4.555, 11.847], [-15.77, 4.404, 12.1], [-10.049, 2.84, 12.087], [-6.225, 2.921, 12.077], [-14.812, 2.008, 12.204], [-1.41, 2.408, 12.224], [-11.859, 4.516, 12.26], [-4.382, 4.542, 12.297], [-13.648, 3.574, 13.595], [-0.134, 0.576, 13.634], [-5.523, 0.515, 13.73], [-10.872, 0.547, 13.706], [-8.204, 0.401, 13.744], [-8.161, 3.257, 13.775], [-2.884, 3.426, 13.785], [-12.282, 2.014, 14.742], [-4.182, 1.947, 14.874], [-1.547, 1.95, 14.827], [-14.862, 2.024, 14.843], [-9.651, 2.002, 14.856], [-12.271, 4.895, 14.858], [-1.515, 4.871, 14.865], [-6.761, 1.961, 14.889], [-4.184, 4.844, 14.931], [-9.599, 4.724, 14.916], [-6.816, 4.731, 14.949], [-14.915, 4.885, 14.935], [-10.986, 3.419, 16.236], [-0.189, 3.395, 16.245], [-13.568, 0.625, 16.274], [-8.227, 0.568, 16.272], [-5.508, 3.396, 16.319], [-2.854, 0.577, 16.294], [-4.187, 1.976, 17.526], [-1.528, 4.812, 17.499], [-9.583, 1.992, 17.483], [-6.887, 4.825, 17.519], [-14.904, 2.014, 17.527], [-12.246, 4.867, 17.532], [-6.893, 1.973, 17.514], [-4.184, 4.828, 17.559], [-12.235, 1.995, 17.514], [-9.585, 4.823, 17.494], [-1.516, 2.003, 17.516], [-14.89, 4.836, 17.502], [-8.25, 3.403, 18.815], [-5.557, 0.575, 18.84], [-13.56, 3.43, 18.85], [-10.881, 0.589, 18.85], [-2.849, 3.399, 18.866], [-0.189, 0.56, 18.831], [-4.219, 4.823, 20.132], [-1.517, 1.982, 20.135], [-9.557, 4.832, 20.14], [-6.902, 1.983, 20.135], [-14.893, 4.837, 20.148], [-12.222, 2.006, 20.151], [-6.902, 4.833, 20.136], [-4.218, 1.987, 20.139], [-12.222, 4.85, 20.148], [-9.557, 2.001, 20.153], [-1.519, 4.823, 20.132], [-14.896, 1.994, 20.127], [-8.225, 0.566, 21.456], [-5.579, 3.411, 21.415], [-13.572, 0.59, 21.433], [-10.886, 3.433, 21.46], [-2.875, 0.564, 21.425], [-0.172, 3.405, 21.44], [-4.222, 1.994, 22.738], [-1.541, 4.805, 22.719], [-9.543, 2.014, 22.773], [-6.884, 4.818, 22.793], [-14.888, 1.999, 22.77], [-12.233, 4.851, 22.768], [-6.887, 2.001, 22.774], [-4.214, 4.801, 22.731], [-12.243, 2.013, 22.78], [-9.551, 4.837, 22.794], [-1.526, 1.979, 22.726], [-14.88, 4.82, 22.776]]}}, {"contact_face": "(100)", "contact_strains_percent": [5.3, -0.7], "area_angstrom2": 90.9, "formula": "As60Ga60Ni38Si60", "electron_barrier_eV": 0.55, "hole_barrier_eV": 0.68, "interface_energy_J_per_m2": 0.95, "k_mesh": [4, 2, 1], "largest_force_eV_per_angstrom": 0.05, "relaxation_settled": true, "thickest_mixed_layer_angstrom": 0.0, "contact_atoms": 98, "contact_atoms_over_3.6_angstrom_from_the_semiconductors": 64, "structure_from_the_learned_potential": {"lattice_angstrom": [[8.019, 0.0, 0.0], [0.0, 11.341, 0.0], [2.944, -3.803, 44.188]], "species": ["Ni", "Ni", "Ni", "Ni", "Ni", "Ni", "Si", "Si", "Si", "Si", "Si", "Si", "Si", "Si", "Si", "Si", "Si", "Si", "Ni", "Ni", "Ni", "Ni", "Ni", "Ni", "Ni", "Ga", "Ga", "As", "As", "As", "As", "Ga", "Ga", "Ga", "Ga", "As", "As", "As", "As", "Ga", "Ga", "As", "As", "Ga", "Ga", "As", "As", "Ga", "Ga", "Ga", "Ga", "Ga", "Ga", "As", "As", "As", "As", "Ga", "As", "Ga", "As", "Ga", "As", "Ga", "As", "Ga", "As", "Ga", "As", "Ga", "As", "Ga", "As", "Ga", "As", "Ga", "As", "Ga", "As", "Ga", "As", "Ga", "As", "Ga", "As", "Ga", "As", "Ga", "As", "Ga", "As", "Ga", "As", "Ga", "As", "Ga", "As", "Ga", "As", "Ga", "As", "Ga", "As", "Ga", "As", "Ga", "As", "Ga", "As", "Ga", "As", "Ga", "As", "As", "As", "As", "As", "Ga", "Ga", "Ga", "Ga", "Ga", "As", "Ga", "As", "Ga", "Ga", "As", "As", "Ga", "Ga", "As", "As", "As", "As", "Ga", "Ga", "Ga", "Ga", "As", "As", "As", "As", "Ga", "Ga", "Ni", "Ni", "Ni", "Ni", "Ni", "Ni", "Ni", "Si", "Si", "Si", "Si", "Si", "Si", "Si", "Si", "Si", "Si", "Si", "Si", "Ni", "Ni", "Ni", "Ni", "Ni", "Ni", "Si", "Si", "Si", "Si", "Si", "Si", "Si", "Si", "Si", "Si", "Si", "Si", "Ni", "Ni", "Ni", "Ni", "Ni", "Ni", "Si", "Si", "Si", "Si", "Si", "Si", "Si", "Si", "Si", "Si", "Si", "Si", "Ni", "Ni", "Ni", "Ni", "Ni", "Ni", "Si", "Si", "Si", "Si", "Si", "Si", "Si", "Si", "Si", "Si", "Si", "Si"], "cartesian_positions_angstrom": [[7.579, 1.909, -18.272], [7.563, 9.439, -18.22], [7.524, 5.644, -18.182], [3.551, 9.442, -18.199], [3.572, 1.876, -18.185], [3.508, 5.684, -18.127], [1.559, 1.935, -16.938], [5.6, 1.926, -16.934], [5.494, 9.464, -16.872], [7.679, 11.424, -16.889], [1.623, 9.483, -16.864], [5.515, 5.66, -16.79], [7.444, 7.479, -16.805], [1.494, 5.67, -16.778], [7.596, 3.761, -16.777], [3.653, 11.314, -16.769], [3.586, 3.772, -16.735], [3.447, 7.584, -16.719], [7.579, 9.502, -15.686], [5.716, 11.367, -15.686], [1.645, 11.378, -15.674], [5.458, 7.618, -15.61], [1.401, 7.628, -15.607], [5.621, 3.753, -15.588], [1.572, 3.748, -15.584], [7.586, 4.784, -14.294], [3.553, 4.755, -14.284], [3.386, 7.244, -14.21], [7.361, 7.354, -14.156], [5.708, 1.862, -14.082], [1.626, 1.856, -14.072], [3.706, 0.3, -14.08], [7.702, 11.477, -14.054], [2.233, 8.586, -12.228], [6.245, 8.601, -12.171], [4.164, 10.071, -12.17], [0.165, 10.064, -12.069], [3.895, 4.125, -11.929], [7.906, 4.165, -11.92], [5.914, 2.77, -11.772], [1.879, 2.769, -11.767], [1.99, 7.158, -10.17], [5.986, 7.155, -10.148], [3.97, 5.733, -10.077], [7.984, 5.751, -10.063], [6.036, 1.314, -9.885], [2.025, 1.321, -9.876], [4.041, 11.276, -10.011], [0.039, 11.28, -9.948], [1.999, 8.473, -8.052], [5.996, 8.475, -8.044], [6.029, 2.872, -7.989], [2.026, 2.877, -7.984], [4.025, 4.302, -8.053], [0.014, 4.3, -8.052], [3.999, 9.882, -8.014], [8.009, 9.864, -7.985], [0.0, 0.0, -6.015], [6.015, 7.088, -6.015], [0.0, 5.671, -6.015], [6.015, 1.418, -6.015], [4.01, 0.0, -6.015], [2.005, 7.088, -6.015], [4.01, 5.671, -6.015], [2.005, 1.418, -6.015], [2.005, 2.835, -4.01], [0.0, 9.924, -4.01], [2.005, 8.506, -4.01], [0.0, 4.253, -4.01], [6.015, 2.835, -4.01], [4.01, 9.924, -4.01], [6.015, 8.506, -4.01], [4.01, 4.253, -4.01], [4.01, 5.671, -2.005], [2.005, 1.418, -2.005], [4.01, 11.341, -2.005], [2.005, 7.088, -2.005], [8.019, 5.671, -2.005], [6.015, 1.418, -2.005], [8.019, 11.341, -2.005], [6.015, 7.088, -2.005], [6.015, 8.506, 0.0], [4.01, 4.253, 0.0], [6.015, 2.835, 0.0], [4.01, 9.924, 0.0], [2.005, 8.506, 0.0], [0.0, 4.253, 0.0], [2.005, 2.835, 0.0], [0.0, 9.924, 0.0], [0.0, 0.0, 2.005], [6.015, 7.088, 2.005], [0.0, 5.671, 2.005], [6.015, 1.418, 2.005], [4.01, 0.0, 2.005], [2.005, 7.088, 2.005], [4.01, 5.671, 2.005], [2.005, 1.418, 2.005], [2.005, 2.835, 4.01], [0.0, 9.924, 4.01], [2.005, 8.506, 4.01], [0.0, 4.253, 4.01], [6.015, 2.835, 4.01], [4.01, 9.924, 4.01], [6.015, 8.506, 4.01], [4.01, 4.253, 4.01], [4.01, 5.671, 6.015], [2.005, 1.418, 6.015], [4.01, 0.0, 6.015], [2.005, 7.088, 6.015], [0.0, 5.671, 6.015], [6.015, 1.418, 6.015], [0.0, 0.0, 6.015], [6.015, 7.088, 6.015], [4.02, 4.193, 7.983], [0.011, 4.21, 8.011], [8.005, 9.97, 8.05], [3.997, 9.968, 8.05], [1.985, 8.545, 7.985], [6.002, 8.54, 7.991], [6.033, 2.804, 8.043], [2.01, 2.802, 8.05], [3.971, 5.609, 9.948], [1.985, 6.99, 9.88], [7.989, 5.602, 10.013], [5.995, 6.983, 9.888], [4.045, 11.417, 10.062], [0.039, 11.398, 10.076], [6.043, 1.48, 10.146], [2.019, 1.483, 10.166], [2.134, 8.437, 11.771], [6.118, 8.438, 11.776], [4.128, 9.834, 11.924], [0.118, 9.794, 11.934], [3.844, 4.389, 12.068], [7.865, 4.397, 12.172], [5.782, 2.926, 12.165], [1.772, 2.909, 12.222], [4.336, 5.795, 14.05], [0.315, 5.964, 14.079], [2.401, 7.521, 14.073], [6.334, 7.524, 14.084], [4.688, 1.685, 14.162], [0.644, 1.569, 14.218], [0.46, 10.42, 14.289], [4.442, 10.452, 14.3], [2.447, 9.41, 15.589], [6.417, 9.416, 15.592], [6.588, 1.932, 15.618], [2.623, 1.941, 15.616], [2.372, 5.704, 15.671], [4.458, 3.816, 15.685], [6.316, 5.689, 15.684], [0.432, 9.43, 16.737], [0.577, 1.902, 16.729], [0.363, 5.632, 16.764], [4.442, 9.42, 16.78], [2.525, 11.329, 16.786], [4.6, 1.796, 16.813], [6.524, 11.319, 16.799], [2.397, 3.806, 16.86], [4.357, 5.745, 16.886], [6.542, 3.786, 16.87], [6.436, 7.587, 16.936], [2.455, 7.595, 16.94], [0.511, 11.339, 18.138], [0.445, 7.53, 18.191], [0.473, 3.76, 18.195], [4.516, 11.3, 18.193], [4.479, 3.757, 18.218], [4.456, 7.563, 18.277], [2.439, 7.55, 19.466], [2.481, 3.759, 19.424], [2.495, 11.326, 19.4], [6.482, 7.546, 19.464], [6.484, 3.759, 19.422], [6.526, 11.324, 19.402], [0.476, 9.452, 19.473], [0.468, 5.645, 19.506], [0.478, 1.866, 19.491], [4.486, 9.456, 19.524], [4.478, 5.64, 19.527], [4.486, 1.86, 19.497], [6.492, 5.638, 20.794], [6.492, 1.87, 20.772], [6.509, 9.445, 20.789], [2.474, 5.641, 20.795], [2.48, 1.868, 20.78], [2.468, 9.449, 20.796], [0.474, 5.636, 22.068], [0.473, 1.871, 22.054], [0.475, 9.443, 22.064], [4.486, 5.637, 22.07], [4.491, 1.872, 22.056], [4.493, 9.443, 22.06], [6.497, 7.542, 22.122], [6.49, 3.747, 22.136], [6.489, 11.336, 22.126], [2.479, 7.544, 22.121], [2.478, 3.749, 22.134], [2.471, 11.336, 22.128], [4.487, 3.747, 23.412], [4.496, 11.335, 23.403], [4.496, 7.536, 23.393], [0.475, 3.745, 23.414], [0.454, 11.338, 23.41], [0.477, 7.532, 23.4], [6.489, 3.743, 24.699], [6.487, 11.339, 24.717], [6.498, 7.532, 24.685], [2.48, 3.738, 24.692], [2.477, 11.342, 24.666], [2.489, 7.525, 24.664], [4.486, 5.643, 24.761], [4.468, 1.868, 24.795], [4.522, 9.438, 24.726], [0.484, 5.64, 24.761], [0.437, 1.868, 24.797], [0.48, 9.437, 24.726]]}, "structure_relaxed_in_r2scan": {"lattice_angstrom": [[8.019, 0.0, 0.0], [0.0, 11.341, 0.0], [2.929, -3.785, 44.138]], "species": ["Ni", "Ni", "Ni", "Ni", "Ni", "Ni", "Si", "Si", "Si", "Si", "Si", "Si", "Si", "Si", "Si", "Si", "Si", "Si", "Ni", "Ni", "Ni", "Ni", "Ni", "Ni", "Ni", "Ga", "Ga", "As", "As", "As", "As", "Ga", "Ga", "Ga", "Ga", "As", "As", "As", "As", "Ga", "Ga", "As", "As", "Ga", "Ga", "As", "As", "Ga", "Ga", "Ga", "Ga", "Ga", "Ga", "As", "As", "As", "As", "Ga", "As", "Ga", "As", "Ga", "As", "Ga", "As", "Ga", "As", "Ga", "As", "Ga", "As", "Ga", "As", "Ga", "As", "Ga", "As", "Ga", "As", "Ga", "As", "Ga", "As", "Ga", "As", "Ga", "As", "Ga", "As", "Ga", "As", "Ga", "As", "Ga", "As", "Ga", "As", "Ga", "As", "Ga", "As", "Ga", "As", "Ga", "As", "Ga", "As", "Ga", "As", "Ga", "As", "Ga", "As", "As", "As", "As", "As", "Ga", "Ga", "Ga", "Ga", "Ga", "As", "Ga", "As", "Ga", "Ga", "As", "As", "Ga", "Ga", "As", "As", "As", "As", "Ga", "Ga", "Ga", "Ga", "As", "As", "As", "As", "Ga", "Ga", "Ni", "Ni", "Ni", "Ni", "Ni", "Ni", "Ni", "Si", "Si", "Si", "Si", "Si", "Si", "Si", "Si", "Si", "Si", "Si", "Si", "Ni", "Ni", "Ni", "Ni", "Ni", "Ni", "Si", "Si", "Si", "Si", "Si", "Si", "Si", "Si", "Si", "Si", "Si", "Si", "Ni", "Ni", "Ni", "Ni", "Ni", "Ni", "Si", "Si", "Si", "Si", "Si", "Si", "Si", "Si", "Si", "Si", "Si", "Si", "Ni", "Ni", "Ni", "Ni", "Ni", "Ni", "Si", "Si", "Si", "Si", "Si", "Si", "Si", "Si", "Si", "Si", "Si", "Si"], "cartesian_positions_angstrom": [[7.59, 1.897, -18.279], [7.569, 9.424, -18.201], [7.521, 5.621, -18.166], [3.549, 9.413, -18.169], [3.581, 1.864, -18.202], [3.504, 5.658, -18.119], [1.562, 1.919, -16.934], [5.613, 1.917, -16.931], [5.509, 9.478, -16.858], [7.67, 11.414, -16.88], [1.614, 9.483, -16.837], [5.513, 5.647, -16.8], [7.443, 7.469, -16.817], [1.486, 5.649, -16.789], [7.598, 3.729, -16.778], [3.654, 11.32, -16.779], [3.586, 3.741, -16.744], [3.43, 7.555, -16.736], [7.569, 9.464, -15.661], [5.709, 11.38, -15.677], [1.648, 11.39, -15.667], [5.438, 7.602, -15.618], [1.393, 7.596, -15.594], [5.618, 3.751, -15.581], [1.583, 3.741, -15.578], [7.621, 4.802, -14.325], [3.601, 4.766, -14.316], [3.382, 7.269, -14.215], [7.32, 7.371, -14.137], [5.715, 1.863, -14.062], [1.632, 1.856, -14.048], [3.712, 0.304, -14.106], [7.711, 11.477, -14.064], [2.225, 8.592, -12.232], [6.24, 8.602, -12.165], [4.156, 10.084, -12.176], [0.158, 10.08, -12.062], [3.892, 4.149, -11.934], [7.904, 4.186, -11.932], [5.914, 2.785, -11.778], [1.88, 2.782, -11.77], [1.985, 7.167, -10.164], [5.981, 7.164, -10.132], [3.966, 5.737, -10.087], [7.98, 5.755, -10.074], [6.035, 1.326, -9.882], [2.029, 1.335, -9.869], [4.041, 11.284, -10.017], [0.042, 11.295, -9.948], [1.999, 8.478, -8.054], [5.996, 8.48, -8.042], [6.029, 2.874, -7.99], [2.027, 2.881, -7.983], [4.026, 4.307, -8.052], [0.015, 4.303, -8.052], [3.999, 9.888, -8.009], [8.01, 9.871, -7.981], [0.0, 0.0, -6.015], [6.015, 7.088, -6.015], [0.0, 5.671, -6.015], [6.015, 1.418, -6.015], [4.01, 0.0, -6.015], [2.005, 7.088, -6.015], [4.01, 5.671, -6.015], [2.005, 1.418, -6.015], [2.005, 2.835, -4.01], [0.0, 9.924, -4.01], [2.005, 8.506, -4.01], [0.0, 4.253, -4.01], [6.015, 2.835, -4.01], [4.01, 9.924, -4.01], [6.015, 8.506, -4.01], [4.01, 4.253, -4.01], [4.01, 5.671, -2.005], [2.005, 1.418, -2.005], [4.01, 11.341, -2.005], [2.005, 7.088, -2.005], [8.019, 5.671, -2.005], [6.015, 1.418, -2.005], [8.019, 11.341, -2.005], [6.015, 7.088, -2.005], [6.015, 8.506, 0.0], [4.01, 4.253, 0.0], [6.015, 2.835, 0.0], [4.01, 9.924, 0.0], [2.005, 8.506, 0.0], [0.0, 4.253, 0.0], [2.005, 2.835, 0.0], [0.0, 9.924, 0.0], [0.0, 0.0, 2.005], [6.015, 7.088, 2.005], [0.0, 5.671, 2.005], [6.015, 1.418, 2.005], [4.01, 0.0, 2.005], [2.005, 7.088, 2.005], [4.01, 5.671, 2.005], [2.005, 1.418, 2.005], [2.005, 2.835, 4.01], [0.0, 9.924, 4.01], [2.005, 8.506, 4.01], [0.0, 4.253, 4.01], [6.015, 2.835, 4.01], [4.01, 9.924, 4.01], [6.015, 8.506, 4.01], [4.01, 4.253, 4.01], [4.01, 5.671, 6.015], [2.005, 1.418, 6.015], [4.01, 0.0, 6.015], [2.005, 7.088, 6.015], [0.0, 5.671, 6.015], [6.015, 1.418, 6.015], [0.0, 0.0, 6.015], [6.015, 7.088, 6.015], [4.021, 4.202, 7.984], [0.012, 4.218, 8.012], [8.006, 9.975, 8.053], [3.997, 9.972, 8.053], [1.984, 8.549, 7.986], [6.002, 8.542, 7.994], [6.035, 2.81, 8.043], [2.013, 2.808, 8.055], [3.97, 5.623, 9.955], [1.984, 7.006, 9.876], [7.991, 5.612, 10.024], [5.996, 6.997, 9.89], [4.053, 11.424, 10.077], [0.047, 11.404, 10.09], [6.052, 1.491, 10.133], [2.028, 1.494, 10.164], [2.136, 8.454, 11.779], [6.121, 8.456, 11.788], [4.132, 9.86, 11.942], [0.124, 9.82, 11.944], [3.854, 4.406, 12.071], [7.877, 4.41, 12.184], [5.792, 2.928, 12.166], [1.786, 2.916, 12.233], [4.328, 5.805, 14.076], [0.309, 5.973, 14.118], [2.392, 7.527, 14.058], [6.327, 7.532, 14.073], [4.73, 1.703, 14.149], [0.647, 1.595, 14.228], [0.416, 10.434, 14.329], [4.412, 10.471, 14.34], [2.44, 9.406, 15.594], [6.423, 9.417, 15.597], [6.608, 1.917, 15.633], [2.634, 1.909, 15.612], [2.371, 5.718, 15.678], [4.477, 3.785, 15.672], [6.332, 5.707, 15.69], [0.436, 9.403, 16.764], [0.594, 1.875, 16.755], [0.368, 5.644, 16.789], [4.445, 9.393, 16.799], [2.536, 11.311, 16.816], [4.602, 1.792, 16.838], [6.526, 11.31, 16.826], [2.414, 3.804, 16.845], [4.369, 5.738, 16.89], [6.539, 3.798, 16.867], [6.428, 7.584, 16.949], [2.457, 7.586, 16.954], [0.517, 11.319, 18.146], [0.44, 7.524, 18.223], [0.484, 3.74, 18.176], [4.522, 11.283, 18.195], [4.48, 3.752, 18.208], [4.45, 7.559, 18.298], [2.437, 7.546, 19.483], [2.486, 3.754, 19.422], [2.503, 11.313, 19.412], [6.473, 7.544, 19.48], [6.494, 3.753, 19.417], [6.53, 11.315, 19.411], [0.473, 9.439, 19.482], [0.469, 5.627, 19.5], [0.476, 1.858, 19.482], [4.482, 9.445, 19.536], [4.476, 5.631, 19.521], [4.482, 1.854, 19.487], [6.494, 5.627, 20.782], [6.488, 1.87, 20.756], [6.504, 9.446, 20.786], [2.468, 5.631, 20.789], [2.478, 1.865, 20.765], [2.463, 9.446, 20.795], [0.471, 5.631, 22.06], [0.472, 1.87, 22.035], [0.468, 9.442, 22.066], [4.485, 5.632, 22.058], [4.491, 1.869, 22.037], [4.49, 9.442, 22.06], [6.497, 7.533, 22.099], [6.483, 3.741, 22.115], [6.479, 11.337, 22.102], [2.475, 7.534, 22.104], [2.47, 3.741, 22.114], [2.46, 11.335, 22.106], [4.48, 3.746, 23.384], [4.483, 11.343, 23.377], [4.498, 7.529, 23.37], [0.47, 3.743, 23.389], [0.442, 11.349, 23.384], [0.47, 7.526, 23.382], [6.482, 3.74, 24.67], [6.476, 11.336, 24.679], [6.493, 7.525, 24.661], [2.476, 3.735, 24.666], [2.467, 11.342, 24.626], [2.487, 7.528, 24.638], [4.475, 5.643, 24.728], [4.45, 1.865, 24.754], [4.514, 9.439, 24.679], [0.466, 5.638, 24.73], [0.423, 1.867, 24.759], [0.478, 9.441, 24.68]]}}, {"contact_face": "(110)", "contact_strains_percent": [5.3, 5.3], "area_angstrom2": 45.5, "formula": "As26Ga28Ni16Si30", "electron_barrier_eV": 0.59, "hole_barrier_eV": 0.64, "interface_energy_J_per_m2": 0.82, "k_mesh": [4, 4, 1], "largest_force_eV_per_angstrom": 0.115, "relaxation_settled": true, "thickest_mixed_layer_angstrom": 0.2, "contact_atoms": 46, "contact_atoms_over_3.6_angstrom_from_the_semiconductors": 28, "structure_from_the_learned_potential": {"lattice_angstrom": [[4.01, 5.671, 0.0], [-4.01, 5.671, 0.0], [-0.056, 3.937, 40.883]], "species": ["Ni", "Si", "Si", "Ni", "Si", "Si", "Si", "Ga", "Ni", "Ni", "Si", "Si", "Ga", "As", "As", "Ga", "As", "As", "Ga", "Ga", "Ga", "Ga", "As", "As", "Ga", "As", "Ga", "As", "Ga", "As", "Ga", "As", "Ga", "As", "Ga", "As", "Ga", "As", "Ga", "As", "Ga", "As", "Ga", "As", "Ga", "As", "Ga", "As", "Ga", "As", "Ga", "As", "As", "As", "Ga", "Ga", "Ga", "Ga", "As", "As", "As", "As", "Ga", "Ga", "Si", "Si", "Ga", "Si", "Ni", "Ni", "Si", "Si", "Ni", "Ni", "Si", "Si", "Si", "Si", "Ni", "Ni", "Si", "Si", "Si", "Si", "Ni", "Ni", "Si", "Si", "Si", "Si", "Ni", "Ni", "Si", "Si", "Si", "Si", "Ni", "Ni", "Si", "Si"], "cartesian_positions_angstrom": [[2.051, 8.465, -15.967], [0.042, 9.831, -15.957], [0.05, 4.162, -15.96], [-1.956, 8.493, -15.933], [0.051, 1.5, -15.854], [0.048, 7.166, -15.854], [2.055, 4.469, -14.287], [-1.955, 4.428, -14.195], [-0.013, 11.327, -14.167], [0.108, 5.652, -14.164], [2.047, 7.046, -14.064], [-1.963, 7.019, -14.059], [-1.996, 8.445, -12.091], [0.026, 9.969, -12.094], [-0.008, 4.294, -12.09], [2.011, 8.381, -12.017], [-2.001, 7.11, -10.036], [2.006, 7.06, -9.996], [0.024, 11.344, -10.036], [-0.02, 5.67, -10.035], [-2.002, 8.51, -8.012], [2.007, 8.511, -8.002], [0.004, 9.923, -8.032], [0.0, 4.252, -8.03], [0.0, 0.0, -6.015], [-2.005, 7.088, -6.015], [0.0, 5.671, -6.015], [2.005, 7.088, -6.015], [2.005, 2.835, -4.01], [0.0, 9.924, -4.01], [-2.005, 2.835, -4.01], [0.0, 4.253, -4.01], [-4.01, 5.671, -2.005], [-2.005, 7.088, -2.005], [0.0, 5.671, -2.005], [2.005, 7.088, -2.005], [2.005, 2.835, 0.0], [0.0, 9.924, 0.0], [-2.005, 2.835, 0.0], [0.0, 4.253, 0.0], [0.0, 0.0, 2.005], [-2.005, 7.088, 2.005], [0.0, 5.671, 2.005], [2.005, 7.088, 2.005], [-2.005, 8.506, 4.01], [0.0, 9.924, 4.01], [-2.005, 2.835, 4.01], [0.0, 4.253, 4.01], [0.0, 0.0, 6.015], [-2.005, 7.088, 6.015], [0.0, 5.671, 6.015], [2.005, 7.088, 6.015], [-0.002, 4.23, 8.018], [-0.002, 9.923, 8.022], [-1.998, 8.501, 8.017], [1.993, 8.502, 8.017], [-0.002, 5.669, 9.987], [-0.003, 11.371, 9.994], [-1.998, 7.084, 10.042], [1.992, 7.085, 10.043], [-0.004, 9.913, 11.989], [-0.004, 4.194, 12.027], [-1.956, 8.32, 12.162], [1.947, 8.32, 12.164], [-0.004, 11.174, 14.032], [-0.003, 5.48, 14.071], [-0.001, 2.389, 14.102], [-0.0, 7.998, 14.175], [1.949, 6.839, 14.174], [-1.951, 6.84, 14.173], [-2.013, 5.294, 15.835], [2.005, 5.294, 15.837], [-0.004, 9.64, 15.85], [-0.005, 4.004, 15.92], [2.004, 8.329, 15.922], [-2.01, 8.33, 15.921], [-0.006, 8.144, 17.682], [-0.005, 2.475, 17.698], [2.004, 6.799, 17.71], [-2.017, 6.799, 17.707], [-0.005, 5.481, 17.708], [-0.005, 11.137, 17.681], [-2.01, 5.295, 19.505], [1.998, 5.299, 19.511], [-0.005, 3.964, 19.518], [-0.008, 9.629, 19.499], [2.003, 8.297, 19.519], [-2.014, 8.297, 19.516], [-0.01, 8.128, 21.321], [-0.003, 2.456, 21.327], [1.998, 6.794, 21.334], [-2.013, 6.788, 21.324], [-0.006, 5.454, 21.337], [-0.007, 11.12, 21.329], [-2.012, 5.264, 23.129], [1.997, 5.271, 23.141], [-0.003, 3.951, 23.144], [-0.013, 9.621, 23.138], [1.999, 8.279, 23.155], [-2.012, 8.272, 23.148]]}, "structure_relaxed_in_r2scan": {"lattice_angstrom": [[4.01, 5.671, 0.0], [-4.01, 5.671, 0.0], [-0.077, 3.931, 40.846]], "species": ["Ni", "Si", "Si", "Ni", "Si", "Si", "Si", "Ga", "Ni", "Ni", "Si", "Si", "Ga", "As", "As", "Ga", "As", "As", "Ga", "Ga", "Ga", "Ga", "As", "As", "Ga", "As", "Ga", "As", "Ga", "As", "Ga", "As", "Ga", "As", "Ga", "As", "Ga", "As", "Ga", "As", "Ga", "As", "Ga", "As", "Ga", "As", "Ga", "As", "Ga", "As", "Ga", "As", "As", "As", "Ga", "Ga", "Ga", "Ga", "As", "As", "As", "As", "Ga", "Ga", "Si", "Si", "Ga", "Si", "Ni", "Ni", "Si", "Si", "Ni", "Ni", "Si", "Si", "Si", "Si", "Ni", "Ni", "Si", "Si", "Si", "Si", "Ni", "Ni", "Si", "Si", "Si", "Si", "Ni", "Ni", "Si", "Si", "Si", "Si", "Ni", "Ni", "Si", "Si"], "cartesian_positions_angstrom": [[2.065, 8.484, -15.947], [0.058, 9.858, -15.955], [0.064, 4.184, -15.955], [-1.939, 8.513, -15.906], [0.074, 1.522, -15.861], [0.062, 7.183, -15.859], [2.095, 4.497, -14.29], [-1.922, 4.452, -14.213], [0.025, 11.364, -14.154], [0.139, 5.682, -14.143], [2.067, 7.06, -14.078], [-1.947, 7.041, -14.059], [-2.023, 8.4, -12.061], [-0.021, 9.961, -12.106], [-0.016, 4.284, -12.095], [1.986, 8.365, -12.026], [-2.019, 7.086, -9.999], [1.987, 7.06, -9.979], [-0.006, 11.326, -10.046], [-0.029, 5.652, -10.042], [-2.01, 8.508, -8.011], [1.999, 8.509, -8.006], [-0.005, 9.925, -8.024], [-0.008, 4.253, -8.021], [0.0, 0.0, -6.015], [-2.005, 7.088, -6.015], [0.0, 5.671, -6.015], [2.005, 7.088, -6.015], [2.005, 2.835, -4.01], [0.0, 9.924, -4.01], [-2.005, 2.835, -4.01], [0.0, 4.253, -4.01], [-4.01, 5.671, -2.005], [-2.005, 7.088, -2.005], [0.0, 5.671, -2.005], [2.005, 7.088, -2.005], [2.005, 2.835, 0.0], [0.0, 9.924, 0.0], [-2.005, 2.835, 0.0], [0.0, 4.253, 0.0], [0.0, 0.0, 2.005], [-2.005, 7.088, 2.005], [0.0, 5.671, 2.005], [2.005, 7.088, 2.005], [-2.005, 8.506, 4.01], [0.0, 9.924, 4.01], [-2.005, 2.835, 4.01], [0.0, 4.253, 4.01], [0.0, 0.0, 6.015], [-2.005, 7.088, 6.015], [0.0, 5.671, 6.015], [2.005, 7.088, 6.015], [-0.002, 4.236, 8.01], [-0.002, 9.928, 8.014], [-1.998, 8.497, 8.024], [1.994, 8.497, 8.025], [-0.003, 5.662, 9.996], [-0.003, 11.369, 9.994], [-1.998, 7.092, 10.027], [1.992, 7.093, 10.029], [-0.005, 9.926, 11.991], [-0.002, 4.212, 12.035], [-1.956, 8.314, 12.18], [1.949, 8.318, 12.181], [-0.002, 11.183, 14.027], [-0.006, 5.485, 14.07], [-0.004, 2.362, 14.166], [-0.003, 7.967, 14.239], [1.942, 6.83, 14.16], [-1.948, 6.832, 14.162], [-2.015, 5.299, 15.844], [2.003, 5.296, 15.841], [-0.005, 9.65, 15.839], [-0.009, 4.014, 15.917], [2.001, 8.327, 15.934], [-2.012, 8.327, 15.93], [-0.008, 8.14, 17.682], [-0.006, 2.469, 17.698], [2.003, 6.79, 17.721], [-2.018, 6.789, 17.722], [-0.006, 5.487, 17.706], [-0.007, 11.143, 17.672], [-2.012, 5.287, 19.518], [1.997, 5.293, 19.52], [-0.007, 3.961, 19.508], [-0.008, 9.626, 19.483], [2.005, 8.304, 19.512], [-2.018, 8.309, 19.505], [-0.015, 8.131, 21.307], [-0.003, 2.457, 21.318], [1.998, 6.808, 21.33], [-2.014, 6.805, 21.314], [-0.008, 5.474, 21.308], [-0.007, 11.137, 21.298], [-2.016, 5.282, 23.105], [1.997, 5.289, 23.123], [-0.002, 3.98, 23.115], [-0.011, 9.645, 23.11], [2.001, 8.299, 23.125], [-2.012, 8.294, 23.121]]}}, {"contact_face": "(110)", "contact_strains_percent": [5.3, 5.3], "area_angstrom2": 68.2, "formula": "As39Ga39Ni25Si46", "electron_barrier_eV": 0.57, "hole_barrier_eV": 0.66, "interface_energy_J_per_m2": 0.99, "k_mesh": [4, 4, 1], "largest_force_eV_per_angstrom": 0.053, "relaxation_settled": true, "thickest_mixed_layer_angstrom": 0.0, "contact_atoms": 71, "contact_atoms_over_3.6_angstrom_from_the_semiconductors": 54, "structure_from_the_learned_potential": {"lattice_angstrom": [[4.01, 5.671, 0.0], [-8.019, 5.671, 0.0], [-1.013, 4.632, 40.779]], "species": ["Ni", "Si", "Ni", "Si", "Ni", "Si", "Si", "Si", "Si", "Ni", "Ni", "Si", "Si", "Si", "Ni", "Si", "Si", "As", "Ga", "Ga", "Ga", "As", "As", "As", "As", "Ga", "As", "Ga", "Ga", "Ga", "Ga", "Ga", "As", "As", "As", "Ga", "As", "Ga", "As", "Ga", "As", "Ga", "As", "Ga", "As", "Ga", "As", "Ga", "As", "Ga", "As", "Ga", "As", "Ga", "As", "Ga", "As", "Ga", "As", "Ga", "As", "Ga", "As", "Ga", "As", "Ga", "As", "Ga", "As", "Ga", "As", "Ga", "As", "Ga", "As", "Ga", "As", "As", "As", "As", "Ga", "Ga", "Ga", "Ga", "Ga", "Ga", "As", "As", "As", "As", "As", "As", "Ga", "Ga", "Ga", "Si", "Si", "Ni", "Si", "Si", "Ni", "Ni", "Ni", "Si", "Si", "Si", "Ni", "Si", "Si", "Si", "Ni", "Si", "Ni", "Si", "Si", "Si", "Si", "Si", "Si", "Ni", "Ni", "Ni", "Si", "Si", "Si", "Si", "Si", "Si", "Ni", "Ni", "Ni", "Si", "Si", "Si", "Si", "Si", "Si", "Ni", "Ni", "Ni", "Si", "Si", "Si", "Si", "Si", "Si", "Ni", "Ni", "Ni"], "cartesian_positions_angstrom": [[-1.445, 2.571, -15.973], [-4.619, 7.854, -15.896], [-4.091, 10.176, -15.872], [-2.195, 8.672, -15.828], [-2.706, 6.33, -15.789], [-3.288, 4.024, -15.808], [2.007, 5.944, -15.804], [-0.772, 4.844, -15.78], [0.505, 1.218, -15.763], [-5.9, 7.243, -14.196], [-0.798, 9.214, -14.17], [1.178, 7.712, -14.129], [-6.653, 5.105, -14.107], [2.377, 3.898, -14.11], [0.598, 5.458, -14.08], [-1.274, 6.889, -14.004], [-4.15, 5.829, -13.962], [-3.925, 9.949, -12.202], [-1.992, 8.342, -12.095], [-6.364, 8.082, -12.09], [-1.931, 2.9, -12.059], [0.068, 4.305, -12.089], [-3.925, 4.359, -11.989], [2.015, 7.104, -10.084], [-1.972, 7.09, -10.01], [-4.033, 11.32, -10.075], [-6.032, 7.061, -9.941], [0.028, 5.649, -10.055], [-4.015, 5.726, -9.944], [-1.98, 2.81, -8.035], [-2.002, 8.516, -8.01], [-6.036, 8.538, -7.979], [-4.018, 9.916, -8.056], [-0.007, 4.268, -8.027], [-3.99, 4.233, -8.014], [-4.01, 5.671, -6.015], [-2.005, 7.088, -6.015], [0.0, 0.0, -6.015], [-6.015, 7.088, -6.015], [0.0, 5.671, -6.015], [-2.005, 1.418, -6.015], [-2.005, 8.506, -4.01], [-4.01, 4.253, -4.01], [2.005, 2.835, -4.01], [-4.01, 9.924, -4.01], [-2.005, 2.835, -4.01], [0.0, 4.253, -4.01], [-4.01, 5.671, -2.005], [-2.005, 7.088, -2.005], [0.0, 0.0, -2.005], [-6.015, 7.088, -2.005], [0.0, 5.671, -2.005], [-2.005, 1.418, -2.005], [-2.005, 8.506, 0.0], [-4.01, 4.253, 0.0], [2.005, 2.835, 0.0], [-4.01, 9.924, 0.0], [-2.005, 2.835, 0.0], [0.0, 4.253, 0.0], [-4.01, 5.671, 2.005], [-2.005, 7.088, 2.005], [0.0, 0.0, 2.005], [-6.015, 7.088, 2.005], [0.0, 5.671, 2.005], [-2.005, 1.418, 2.005], [-2.005, 8.506, 4.01], [-4.01, 4.253, 4.01], [2.005, 2.835, 4.01], [-4.01, 9.924, 4.01], [-2.005, 2.835, 4.01], [0.0, 4.253, 4.01], [-4.01, 5.671, 6.015], [-2.005, 7.088, 6.015], [0.0, 0.0, 6.015], [-6.015, 7.088, 6.015], [0.0, 5.671, 6.015], [-2.005, 1.418, 6.015], [0.01, 4.228, 8.017], [-4.011, 9.916, 8.023], [-4.011, 4.266, 8.041], [-2.002, 8.528, 7.993], [-2.012, 2.847, 7.999], [-6.002, 8.475, 8.048], [-0.032, 5.694, 9.966], [-4.001, 11.34, 10.017], [-3.998, 5.671, 10.063], [-2.007, 7.092, 9.987], [2.014, 7.053, 9.973], [-6.008, 7.094, 10.106], [0.021, 4.318, 12.03], [-3.961, 9.957, 12.061], [-3.968, 4.177, 12.031], [-2.037, 2.663, 12.012], [-2.043, 8.341, 12.064], [-5.971, 8.532, 12.113], [-0.424, 5.764, 13.982], [2.453, 6.853, 13.989], [-3.689, 11.131, 14.105], [-2.956, 4.975, 14.101], [0.98, 1.992, 14.155], [-1.02, 3.473, 14.174], [-2.194, 7.151, 14.172], [-4.301, 8.672, 14.278], [-2.116, 9.426, 14.389], [-3.849, 6.843, 15.732], [2.95, 4.718, 15.778], [1.026, 6.259, 15.786], [-2.477, 2.939, 15.814], [0.398, 3.966, 15.868], [-6.354, 5.884, 15.896], [-4.43, 4.421, 15.868], [-0.895, 7.724, 15.922], [-5.827, 8.146, 16.078], [-0.44, 5.779, 17.637], [-1.808, 9.554, 17.671], [0.803, 1.972, 17.76], [2.359, 6.743, 17.646], [-3.007, 4.912, 17.656], [-4.315, 8.662, 17.726], [-2.387, 7.212, 17.684], [-3.747, 10.979, 17.717], [-1.088, 3.455, 17.655], [-3.82, 6.716, 19.488], [2.86, 4.816, 19.514], [-2.482, 2.95, 19.471], [-0.987, 7.719, 19.492], [-6.35, 5.823, 19.52], [0.334, 3.932, 19.488], [-5.757, 8.152, 19.55], [0.942, 6.275, 19.472], [-4.418, 4.384, 19.495], [0.842, 1.99, 21.346], [-0.481, 5.779, 21.296], [-1.821, 9.541, 21.313], [-4.351, 8.65, 21.35], [2.354, 6.778, 21.297], [-3.004, 4.883, 21.306], [-1.074, 3.446, 21.304], [-2.414, 7.216, 21.308], [-3.745, 10.984, 21.343], [-2.49, 2.939, 23.118], [-3.877, 6.694, 23.091], [2.868, 4.821, 23.159], [0.324, 3.982, 23.142], [-0.981, 7.722, 23.125], [-6.344, 5.777, 23.168], [-4.412, 4.374, 23.111], [-5.782, 8.155, 23.169], [0.944, 6.278, 23.086]]}, "structure_relaxed_in_r2scan": {"lattice_angstrom": [[4.01, 5.671, 0.0], [-8.019, 5.671, 0.0], [-1.003, 4.61, 40.719]], "species": ["Ni", "Si", "Ni", "Si", "Ni", "Si", "Si", "Si", "Si", "Ni", "Ni", "Si", "Si", "Si", "Ni", "Si", "Si", "As", "Ga", "Ga", "Ga", "As", "As", "As", "As", "Ga", "As", "Ga", "Ga", "Ga", "Ga", "Ga", "As", "As", "As", "Ga", "As", "Ga", "As", "Ga", "As", "Ga", "As", "Ga", "As", "Ga", "As", "Ga", "As", "Ga", "As", "Ga", "As", "Ga", "As", "Ga", "As", "Ga", "As", "Ga", "As", "Ga", "As", "Ga", "As", "Ga", "As", "Ga", "As", "Ga", "As", "Ga", "As", "Ga", "As", "Ga", "As", "As", "As", "As", "Ga", "Ga", "Ga", "Ga", "Ga", "Ga", "As", "As", "As", "As", "As", "As", "Ga", "Ga", "Ga", "Si", "Si", "Ni", "Si", "Si", "Ni", "Ni", "Ni", "Si", "Si", "Si", "Ni", "Si", "Si", "Si", "Ni", "Si", "Ni", "Si", "Si", "Si", "Si", "Si", "Si", "Ni", "Ni", "Ni", "Si", "Si", "Si", "Si", "Si", "Si", "Ni", "Ni", "Ni", "Si", "Si", "Si", "Si", "Si", "Si", "Ni", "Ni", "Ni", "Si", "Si", "Si", "Si", "Si", "Si", "Ni", "Ni", "Ni"], "cartesian_positions_angstrom": [[-1.45, 2.588, -15.932], [-4.595, 7.879, -15.901], [-4.076, 10.186, -15.886], [-2.18, 8.687, -15.812], [-2.711, 6.348, -15.766], [-3.297, 4.039, -15.789], [2.026, 5.95, -15.792], [-0.799, 4.866, -15.791], [0.486, 1.18, -15.774], [-5.906, 7.268, -14.212], [-0.793, 9.212, -14.139], [1.144, 7.707, -14.147], [-6.61, 5.112, -14.135], [2.409, 3.909, -14.134], [0.592, 5.447, -14.068], [-1.277, 6.896, -13.997], [-4.157, 5.818, -13.96], [-3.89, 9.973, -12.247], [-1.99, 8.327, -12.081], [-6.389, 8.07, -12.103], [-1.959, 2.909, -12.076], [0.07, 4.302, -12.081], [-3.95, 4.38, -11.966], [2.011, 7.102, -10.074], [-1.969, 7.086, -9.977], [-4.036, 11.311, -10.083], [-6.036, 7.056, -9.935], [0.026, 5.645, -10.049], [-4.015, 5.729, -9.932], [-1.982, 2.806, -8.04], [-2.005, 8.522, -8.006], [-6.04, 8.53, -7.988], [-4.024, 9.917, -8.042], [-0.007, 4.267, -8.016], [-3.988, 4.234, -8.0], [-4.01, 5.671, -6.015], [-2.005, 7.088, -6.015], [0.0, 0.0, -6.015], [-6.015, 7.088, -6.015], [0.0, 5.671, -6.015], [-2.005, 1.418, -6.015], [-2.005, 8.506, -4.01], [-4.01, 4.253, -4.01], [2.005, 2.835, -4.01], [-4.01, 9.924, -4.01], [-2.005, 2.835, -4.01], [0.0, 4.253, -4.01], [-4.01, 5.671, -2.005], [-2.005, 7.088, -2.005], [0.0, 0.0, -2.005], [-6.015, 7.088, -2.005], [0.0, 5.671, -2.005], [-2.005, 1.418, -2.005], [-2.005, 8.506, 0.0], [-4.01, 4.253, 0.0], [2.005, 2.835, 0.0], [-4.01, 9.924, 0.0], [-2.005, 2.835, 0.0], [0.0, 4.253, 0.0], [-4.01, 5.671, 2.005], [-2.005, 7.088, 2.005], [0.0, 0.0, 2.005], [-6.015, 7.088, 2.005], [0.0, 5.671, 2.005], [-2.005, 1.418, 2.005], [-2.005, 8.506, 4.01], [-4.01, 4.253, 4.01], [2.005, 2.835, 4.01], [-4.01, 9.924, 4.01], [-2.005, 2.835, 4.01], [0.0, 4.253, 4.01], [-4.01, 5.671, 6.015], [-2.005, 7.088, 6.015], [0.0, 0.0, 6.015], [-6.015, 7.088, 6.015], [0.0, 5.671, 6.015], [-2.005, 1.418, 6.015], [0.018, 4.226, 8.001], [-4.007, 9.915, 8.017], [-4.01, 4.274, 8.039], [-2.0, 8.524, 8.002], [-2.01, 2.854, 7.998], [-5.998, 8.469, 8.058], [-0.022, 5.692, 9.952], [-4.001, 11.333, 10.019], [-3.994, 5.676, 10.076], [-1.995, 7.088, 9.977], [2.023, 7.054, 9.949], [-6.009, 7.093, 10.108], [0.021, 4.347, 12.018], [-3.937, 9.934, 12.057], [-3.948, 4.193, 12.057], [-2.02, 2.658, 12.009], [-2.034, 8.332, 12.076], [-5.989, 8.532, 12.152], [-0.437, 5.742, 13.983], [2.456, 6.857, 13.994], [-3.702, 11.115, 14.111], [-2.928, 4.969, 14.126], [0.924, 1.98, 14.196], [-1.023, 3.469, 14.165], [-2.194, 7.15, 14.18], [-4.286, 8.672, 14.285], [-2.134, 9.411, 14.459], [-3.86, 6.815, 15.748], [2.922, 4.712, 15.802], [1.021, 6.263, 15.768], [-2.471, 2.935, 15.817], [0.382, 3.976, 15.876], [-6.349, 5.889, 15.907], [-4.42, 4.417, 15.887], [-0.879, 7.731, 15.936], [-5.846, 8.144, 16.082], [-0.446, 5.772, 17.636], [-1.821, 9.551, 17.688], [0.779, 1.966, 17.766], [2.363, 6.751, 17.641], [-3.007, 4.936, 17.669], [-4.314, 8.671, 17.717], [-2.392, 7.222, 17.682], [-3.752, 10.979, 17.708], [-1.105, 3.462, 17.652], [-3.839, 6.712, 19.475], [2.858, 4.811, 19.507], [-2.495, 2.963, 19.464], [-0.975, 7.741, 19.48], [-6.348, 5.832, 19.512], [0.34, 3.95, 19.477], [-5.764, 8.16, 19.519], [0.941, 6.288, 19.463], [-4.424, 4.392, 19.483], [0.839, 1.987, 21.315], [-0.492, 5.775, 21.271], [-1.821, 9.54, 21.291], [-4.342, 8.658, 21.314], [2.373, 6.788, 21.264], [-2.996, 4.894, 21.275], [-1.072, 3.449, 21.28], [-2.409, 7.221, 21.265], [-3.745, 10.989, 21.322], [-2.502, 2.928, 23.071], [-3.859, 6.692, 23.056], [2.865, 4.808, 23.124], [0.351, 3.986, 23.084], [-0.981, 7.725, 23.087], [-6.327, 5.781, 23.133], [-4.402, 4.378, 23.078], [-5.771, 8.146, 23.126], [0.944, 6.282, 23.05]]}}], "notes_on_the_results": {"notes": ["the search could add or remove atoms at the chemical potentials given, as if from a reservoir, and the interface energy includes what that gained; had the two crystals been their only source, with pure elements left over, the same cells would give 1.20 J/m², or less if those elements reacted in turn", "the calculated gap is 0.2 to 0.4 eV narrower than the measured one"]}, "run_times": ["structure search with the learned potential PET-MAD, 4 runs (100 to 218 atoms): 491 to 1,005 s each on 16 vCPUs (AMD EPYC).", "r²SCAN relaxation in our DFT code, 3 runs (100 to 201 atoms): 68 to 309 s each on 16 vCPUs (AMD EPYC).", "r²SCAN single point in our DFT code (201 atoms): 502 s on 60 vCPUs (AMD EPYC).", "r²SCAN relaxation in our DFT code (218 atoms): 280 s on 60 vCPUs (Intel Xeon).", "r²SCAN single point in our DFT code (218 atoms): 358 s on 60 vCPUs (AMD EPYC).", "r²SCAN single point in our DFT code, 2 runs (100 to 149 atoms): 150 to 285 s each on 16 vCPUs (AMD EPYC)."]}